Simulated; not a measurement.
{"formula": "MnInCr4S8", "space_group": "F-43m", "property": "surface energy and work function", "of": {"face": "(1 0 0)", "terminations": ["In, with Cr2S2 at 1.21 Å beneath it as cut", "Cr2S2, with 2 S at 0.22 Å beneath it as cut"]}, "method": {"name": "r²SCAN on a slab", "program": "dft", "known_error": "In our r²SCAN tests on four faces of Fe and Ni, work functions were 0.25 to 1.0 eV too low, and Fe's mean surface energy matched measurement; other magnets' are untested."}, "notes": ["The slab was started in the crystal's magnetic order, and no other was tried at the face.", "The surface stress is rough: in our test on one face of a metal, it went from 0.8 to 1.9 N/m with the mesh and the thickness.", "The moments are sizes, for each element's outermost atoms, however deep those lie. Each is within a sphere whose radius is about 0.4 of its atom's shortest bond, so a change in that bond at the face changes the value by that alone.", "The cut breaks 7.7 Cr–S (2.41 Å) and 3.8 In–S (2.47 Å) bonds per nm², for the two new faces together.", "The slab's two sides differ, so its energy and stress are their means, and any pair of numbers is in the order of the terminations.", "The slab is bare and stoichiometric. A learned potential (PET-OMat) chose its cut and starting positions, from which r²SCAN relaxed it, with its middle held. A reconstruction may have been missed, and no other thickness was tried.", "The remaining notes are on the crystal's structure and ground state.", "Without a U, r²SCAN can turn an insulating sulfide or selenide with moments into a metal, as r²SCAN did GaV₄S₈ in our tests, though most such metals had no gap in HSE06 either.", "r²SCAN can give a metal moments that are too large, or that the real one lacks, and can choose the wrong order."], "values": {"mean_surface_energy_J_per_m2": 0.69, "work_function_eV": [4.2, 5.7], "mean_tensile_surface_stress_averaged_over_directions_N_per_m": 1.6, "outer_atoms_move_out_from_slab_middle_A": [{"In": 0.46}, {"Cr": -0.17, "S": -0.01}], "moment_within_spheres_of_topmost_atoms_μB": [{"Cr": 2.71, "Mn": 4.14}, {"Cr": 2.66, "Mn": 4.12}], "their_moment_within_spheres_in_the_crystal_μB": [{"Cr": 2.86, "Mn": 4.08}, {"Cr": 2.86, "Mn": 4.08}]}, "structure": {"cell": {"a": 10.21}, "sites": [["Mn", "4a", 0, 0, 0], ["In", "4c", 0.25, 0.25, 0.25], ["Cr", "16e", 0.6283, 0.6283, 0.6283], ["S", "16e", 0.3897, 0.3897, 0.3897], ["S", "16e", 0.8645, 0.8645, 0.8645]], "relaxed_in": "r²SCAN", "starting_structure": "a guess, made by putting other elements into another crystal's structure, and relaxing or resizing it with learned potentials", "slab": {"atoms": 28, "thickness_A": 10.2, "surface_cell": {"a": 7.22, "b": 7.22, "gamma": 90.0}}}, "ground_state": {"method": "r²SCAN", "program": "dft", "energy_above_hull_meV_per_atom": 11, "magnetic_order": "ferrimagnetic"}, "notes_on_the_results": {"notes": ["Another cut of this face gives 0.65 J/m², as the mean of its two sides.", "The remaining notes are on the crystal's structure and ground state.", "The ground state's Fermi level lies about 0.8 eV above a gap of about 0.7 eV, with 1 electron between them for every 14 atoms."]}, "run_times": {"this_property": ["The learned potential PET-OMat, first guess at the structure, which DFT may not use (14 atoms): 10 s on 4 vCPUs (AMD EPYC).", "The learned potential PET-OMat, screening and relaxations of candidate slabs, 3 runs (at most 96 atoms): from 2.5 min (1 face) to 4.2 min (7 faces) on 16 vCPUs (AMD EPYC), summing to 9.3 min.", "r²SCAN relaxation in a fixed cell, 5 runs (spin-polarised, cell with vacuum): from 38 s (28 atoms, 25 k-points, 5 steps) to 4.5 min (42 atoms, 20 k-points, 6 steps) on 16 vCPUs (AMD EPYC), summing to 11 min.", "r²SCAN single point, 10 runs (spin-polarised): from 45 s (28 atoms, 64 k-points, cell with vacuum) to 4.9 min (28 atoms, 440 k-points) on 16 vCPUs, summing to 23 min.", "r²SCAN single point with band energies (56 atoms, 32 k-points, bands at 14 k-points, spin-polarised, cell with vacuum): 4.0 min on 16 vCPUs (AMD EPYC).", "Together these used 12 vCPU-hours.", "These runs were for 5 cuts of its faces together."]}}